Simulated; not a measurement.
{"formula": "Ag2Cu2AsO6", "space_group": "C2/m", "property": "Bader charges", "method": {"name": "r²SCAN+U (U = 3 eV on Cu), with Bader's analysis of the density", "program": "our DFT code", "known_error": "In our tests on over 100 crystals, our DFT code's and VASP's mean charges of an element differed by 0.01 e in the median, and by about 0.3 e at most, in perchlorates, where our DFT code's match a calculation with all the electrons."}, "notes": ["A Bader charge is not an oxidation state: in a salt it's usually smaller, and in an alloy it also counts how the atoms share the space.", "Our own script averages the atoms' charges, and gives any maximum of the density on a bond between two like atoms of a non-metal or metalloid to those atoms.", "Electrons between the atoms, as in an electride, count as an atom's unless the density has a maximum there.", "The remaining notes are on the crystal's structure and ground state.", "r²SCAN+U can choose the wrong magnetic order, or give one to a crystal that really has none."], "caution": "The crystal's structure or ground state is in some doubt; see the notes after the results.", "structure": {"cell": {"a": 5.343, "b": 8.609, "c": 5.858, "beta": 100.51}, "sites": [["Ag", "4g", 0, 0.1645, 0], ["Cu", "4h", 0, 0.3339, 0.5], ["As", "2c", 0, 0, 0.5], ["O", "4i", 0.2736, 0, 0.3449], ["O", "8j", 0.1575, 0.1567, 0.6893]], "relaxed_in": "r²SCAN+U (U = 3 eV on Cu)", "starting_structure": "a calculated one from the Alexandria database"}, "values": {"mean_charges_e": {"Ag": 0.76, "Cu": 1.24, "As": 2.79, "O": -1.13}, "mean_basin_volumes_Å3": {"Ag": 18.4, "Cu": 9.0, "As": 6.0, "O": 11.8}}, "ground_state": {"method": "r²SCAN+U", "program": "our DFT code", "energy_above_hull_meV_per_atom": 59, "magnetic_order": "antiferromagnetic"}, "notes_on_the_results": {"notes": ["The remaining notes are on the crystal's structure and ground state.", "The ground state's Fermi level lies about 0.3 eV below a gap of about 1.2 eV, with 2 holes between them for every 22 atoms.", "The crystal comes out as a metal with its U, which suits insulators: a U favours moments, and an order of charges or orbitals that would open a gap can be missed."]}, "run_times": {"this_property": ["Our DFT code, r²SCAN+U single point with Bader charges (22 atoms, 336 k-points, spin-polarised): 89 s on 16 vCPUs (AMD EPYC)."]}}